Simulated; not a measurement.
{"formula": "K3Sc3SnS8", "space_group": "R-3m", "property": "relaxed structure and formation energy", "method": {"name": "r²SCAN", "program": "dft", "known_error": "On compounds other than oxides and halides in our tests, it missed measured formation enthalpies by 0.06 eV per atom and volumes by 1.6% on average. Its competing phases and elements may have used any of our builds. Put on one zero, their energies agreed within 0.13 meV per atom in nine of ten, but about one magnetic run in fifty ended in another state."}, "notes": ["A learned potential took the relaxation's first steps, and DFT finished it. No distortion of lower symmetry was looked for, except any that an order of spins or orbitals brings, so the crystal may be unstable against one.", "The values with spin–orbit coupling rest on a further run, with no atom moved. All the others leave it out.", "The hull is built from a list of measured and predicted phases of these elements, in the same method. Most of those were relaxed by a learned potential and then loosely by DFT, which in a few left the potential's cell as it was.", "In our tests the cohesive energies of 22 transition metals missed by 0.4 eV per atom on average, and a compound carries its elements' errors in proportion.", "A label such as S1 counts that element's sites, in the structure's order.", "Our list of phases has no other structure of this formula, so none was compared."], "values": {"formation_energy_eV_per_atom": -1.732, "energy_above_hull_meV_per_atom": 3, "cohesive_energy_eV_per_atom": 4.5, "band_gap_eV": 0.94, "gap_is_direct": true, "least_direct_gap_eV": 0.94, "density_g_per_cm3": 2.84, "volume_Å3_per_atom": 24.48, "magnetic_order": "none", "formation_energy_with_spin_orbit_eV_per_atom": -1.731, "band_gap_with_spin_orbit_eV": 0.91, "least_direct_gap_with_spin_orbit_eV": 0.91, "dimensions_of_bonding": 3, "is_polar": false, "nearest_neighbours_Å": {"Sn–S": 2.59, "Sc–S": 2.6, "K–S": 3.16}, "neighbours": {"K": "6 S (4 at 3.16 and 2 at 3.17 Å)", "Sc": "6 S (2 at 2.60 and 4 at 2.61 Å) [ScS₆ octahedron, angles 86 to 94°]", "Sn": "6 S at 2.59 Å [SnS₆ octahedron]", "S1": "3 Sc at 2.60 Å and 3 K at 3.17 Å", "S2": "1 Sn at 2.59 Å, 2 Sc at 2.61 Å and 2 K at 3.16 Å"}, "shortest_distances_of_other_pairs_Å": {"K–K": 3.78, "Sc–Sc": 3.78, "Sc–Sn": 3.78}, "lowest_mixture_of_other_formulas": [{"formula": "KScS2", "space_group": "R-3m", "share_of_atoms": 0.533, "formation_energy_eV_per_atom": -2.033}, {"formula": "KScSnS4", "space_group": "P2_1/m", "share_of_atoms": 0.467, "formation_energy_eV_per_atom": -1.395, "structure_is_from": "our own calculations"}], "energy_above_that_mixture_meV_per_atom": 3}, "structure": {"cell": {"a": 7.56, "c": 22.256}, "sites": [["K", "9d", 0.5, 0, 0.5], ["Sc", "9e", 0.5, 0, 0], ["Sn", "3a", 0, 0, 0], ["S", "6c", 0, 0, 0.27], ["S", "18h", 0.1654, 0.8346, 0.0637]], "relaxed_in": "r²SCAN", "before_relaxation": {"source": "a calculated one from the Alexandria database", "space_group": "R-3m", "cell": {"a": 7.596, "c": 22.39}, "sites": [["K", "9d", 0.5, 0, 0.5], ["Sc", "9e", 0.5, 0, 0], ["Sn", "3a", 0, 0, 0], ["S", "6c", 0, 0, 0.2702], ["S", "18h", 0.1662, 0.8338, 0.0637]]}}, "notes_on_the_results": {"notes": ["Through its 6 S, Sc shares edges with 4 Sc and 2 Sn. Through its 6 S, Sn shares edges with 6 Sc. That count leaves out K.", "The formation energy is relative to bcc K, hcp Sc (ferromagnetic in r²SCAN, unlike the real metal; the moments lower that metal by about 40 meV per Sc atom), grey Sn and orthorhombic S₈.", "The relaxed crystal is itself among the listed phases, one from Alexandria.", "No moments survive from a start with parallel spins.", "The band gap is direct, at Γ.", "At its size, the gap in r²SCAN is typically 20 to 40% too narrow, by our tests, and can be under half the real one."]}, "run_times": {"relaxation_and_ground_state": ["The learned potential PET-MAD, first guess at the structure, which DFT may not use (15 atoms): 8 s on 4 vCPUs (Intel Xeon).", "r²SCAN single point, 4 runs (15 atoms): from 8 s (50 k-points) to 15 s (128 k-points) on 4 vCPUs (Intel Xeon), summing to 47 s.", "r²SCAN relaxation (15 atoms, 4×4×4 k-mesh, 4 steps): 12 s on 16 vCPUs (Intel Xeon).", "r²SCAN single point with band energies (15 atoms, 4×4×4 k-mesh, bands at 60 k-points): 16 s on 16 vCPUs (Intel Xeon).", "r²SCAN single point with band energies (15 atoms, 4×4×4 k-mesh, bands at 3 k-points): 11 s on 4 vCPUs (Intel Xeon).", "r²SCAN+SOC single point with band energies (15 atoms, 50 k-points, bands at 7 k-points): 13 s on 16 vCPUs (Intel Xeon).", "Together these used 15 vCPU-minutes."]}}